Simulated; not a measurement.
{"series": "Ions by the loss of X from Cu(PMe3)X, in the gas", "what_changes": "the ligand X", "about": "These values are gathered from the members' own records, and the series may have further members that aren't given here. A pair of members is compared in the methods that have both. The methods disagree on it if two put it in opposite orders, each by more than any stated margin, and it's otherwise too close to tell if one is within that margin. Signs are counted likewise. A percentage is null where the mean size is within the margin. Agreement between methods doesn't show that they're right.", "quantities": [{"quantity": "the threshold at 0 K of dissociative attachment, with the electron on what is lost, in eV", "methods_and_checks": ["A threshold is the least energy that an electron has to bring for the parts at rest, with no barrier or resonance calculated, and a negative one means that the step gives out energy. Single points in PySCF, in a triple-zeta basis with diffuse functions (quadruple zeta for CCSD(T)), on ωB97X-D3(BJ) structures, with a shared spin–orbit shift and, unless the value is vertical, zero-point energy. A member may never have been made. Each ion has the lowest form that any start reached. Other isomers weren't searched for, and may lie lower. Thresholds of attachment aren't checked against measurements."], "members": [{"member": "e⁻ + CuCp(PMe3) → Cu(PMe3) + Cp⁻ (X = Cp)", "ωB97M-V": 1.94, "PBE0-D3(BJ)": 1.84, "r²SCAN-D4": 2.0, "B2GP-PLYP-D3(BJ)": 2.06}, {"member": "e⁻ + CuCl(PMe3) → Cu(PMe3) + Cl⁻ (X = Cl)", "ωB97M-V": 1.61, "PBE0-D3(BJ)": 1.57, "r²SCAN-D4": 1.63, "B2GP-PLYP-D3(BJ)": 1.69, "CCSD(T)": 1.73}, {"member": "e⁻ + Cu(acac)(PMe3) → Cu(PMe3) + acac⁻ (X = acac, acetylacetonato)", "ωB97M-V": 1.65, "PBE0-D3(BJ)": 1.55, "r²SCAN-D4": 1.7, "B2GP-PLYP-D3(BJ)": 1.77}], "agreement": {"margin": 0.05, "all methods": {"on_each_member's_sign": {"agree": 3, "disagree": 0}, "on_each_pair's_order": {"agree": 2, "disagree": 0, "too_close_to_tell": 1}}, "PBE0-D3(BJ) against ωB97M-V": {"on_each_member's_sign": {"agree": 3, "disagree": 0}, "on_each_pair's_order": {"agree": 2, "disagree": 0, "too_close_to_tell": 1}, "mean_difference": -0.08, "mean_absolute_difference_as_percent_of_the_mean_size": 4.6, "mean_absolute_difference_in_changes_between_members_as_percent_of_their_mean_size": 18.2}, "r²SCAN-D4 against ωB97M-V": {"on_each_member's_sign": {"agree": 3, "disagree": 0}, "on_each_pair's_order": {"agree": 2, "disagree": 0, "too_close_to_tell": 1}, "mean_difference": 0.0433, "mean_absolute_difference_as_percent_of_the_mean_size": 2.5, "mean_absolute_difference_in_changes_between_members_as_percent_of_their_mean_size": 12.1}, "B2GP-PLYP-D3(BJ) against ωB97M-V": {"on_each_member's_sign": {"agree": 3, "disagree": 0}, "on_each_pair's_order": {"agree": 2, "disagree": 0, "too_close_to_tell": 1}, "mean_difference": 0.107, "mean_absolute_difference_as_percent_of_the_mean_size": 6.2, "mean_absolute_difference_in_changes_between_members_as_percent_of_their_mean_size": 12.1}}}, {"quantity": "the threshold at 0 K of dissociative ionisation, in eV", "methods_and_checks": ["A threshold is the least energy that an electron has to bring for the parts at rest, with no barrier or resonance calculated, and a negative one means that the step gives out energy. Single points in PySCF, in a triple-zeta basis with diffuse functions (quadruple zeta for CCSD(T)), on ωB97X-D3(BJ) structures, with a shared spin–orbit shift and, unless the value is vertical, zero-point energy. A member may never have been made. Each ion has the lowest form that any start reached. Other isomers weren't searched for, and may lie lower. The check that follows covers only the members that are marked as within it. On 16 measured thresholds of dissociative ionisation (of halomethanes, three hydrides and three carbonyls), ωB97M-V is off by a mean of 0.25 eV (2.1%), which passes the limit of 3% that was set beforehand, as do its trends."], "members": [{"member": "e⁻ + CuCp(PMe3) → Cu(PMe3)⁺ + Cp + 2 e⁻ (X = Cp)", "ωB97M-V": 8.74, "PBE0-D3(BJ)": 8.68, "r²SCAN-D4": 8.99, "B2GP-PLYP-D3(BJ)": 8.98}, {"member": "e⁻ + CuCl(PMe3) → Cu(PMe3)⁺ + Cl + 2 e⁻ (X = Cl)", "ωB97M-V": 10.22, "PBE0-D3(BJ)": 10.2, "r²SCAN-D4": 10.51, "B2GP-PLYP-D3(BJ)": 10.28, "CCSD(T)": 10.37}, {"member": "e⁻ + Cu(acac)(PMe3) → Cu(PMe3)⁺ + acac + 2 e⁻ (X = acac, acetylacetonato)", "ωB97M-V": 9.38, "PBE0-D3(BJ)": 9.34, "r²SCAN-D4": 9.71, "B2GP-PLYP-D3(BJ)": 9.66}], "agreement": {"margin": 0.05, "all methods": {"on_each_member's_sign": {"agree": 3, "disagree": 0}, "on_each_pair's_order": {"agree": 3, "disagree": 0}}, "PBE0-D3(BJ) against ωB97M-V": {"on_each_member's_sign": {"agree": 3, "disagree": 0}, "on_each_pair's_order": {"agree": 3, "disagree": 0}, "mean_difference": -0.04, "mean_absolute_difference_as_percent_of_the_mean_size": 0.4, "mean_absolute_difference_in_changes_between_members_as_percent_of_their_mean_size": 2.7}, "r²SCAN-D4 against ωB97M-V": {"on_each_member's_sign": {"agree": 3, "disagree": 0}, "on_each_pair's_order": {"agree": 3, "disagree": 0}, "mean_difference": 0.29, "mean_absolute_difference_as_percent_of_the_mean_size": 3.1, "mean_absolute_difference_in_changes_between_members_as_percent_of_their_mean_size": 5.4}, "B2GP-PLYP-D3(BJ) against ωB97M-V": {"on_each_member's_sign": {"agree": 3, "disagree": 0}, "on_each_pair's_order": {"agree": 3, "disagree": 0}, "mean_difference": 0.193, "mean_absolute_difference_as_percent_of_the_mean_size": 2.0, "mean_absolute_difference_in_changes_between_members_as_percent_of_their_mean_size": 14.9}}}, {"quantity": "the threshold at 0 K of dissociative attachment, with the electron on what remains, in eV", "methods_and_checks": ["A threshold is the least energy that an electron has to bring for the parts at rest, with no barrier or resonance calculated, and a negative one means that the step gives out energy. Single points in PySCF, in a triple-zeta basis with diffuse functions (quadruple zeta for CCSD(T)), on ωB97X-D3(BJ) structures, with a shared spin–orbit shift and, unless the value is vertical, zero-point energy. A member may never have been made. Each ion has the lowest form that any start reached. Other isomers weren't searched for, and may lie lower. Thresholds of attachment aren't checked against measurements."], "members": [{"member": "e⁻ + CuCp(PMe3) → Cu(PMe3)⁻ (as loosely held pieces) + Cp (X = Cp)", "note": "Cu(PMe3)⁻ has 1 stretched or broken Cu–P bond (4.77 Å). Without the long bond, its pieces are Cu (Hirshfeld charge -0.82) and C3H9P (Hirshfeld charge -0.17). So this value isn't comparable with an intact ion's.", "ωB97M-V": 3.15, "PBE0-D3(BJ)": 3.06, "r²SCAN-D4": 3.3, "B2GP-PLYP-D3(BJ)": 3.46}, {"member": "e⁻ + CuCl(PMe3) → Cu(PMe3)⁻ (as loosely held pieces) + Cl (X = Cl)", "note": "Cu(PMe3)⁻ has 1 stretched or broken Cu–P bond (4.77 Å). Without the long bond, its pieces are Cu (Hirshfeld charge -0.82) and C3H9P (Hirshfeld charge -0.17). So this value isn't comparable with an intact ion's.", "ωB97M-V": 4.62, "PBE0-D3(BJ)": 4.57, "r²SCAN-D4": 4.82, "B2GP-PLYP-D3(BJ)": 4.76, "CCSD(T)": 4.64}, {"member": "e⁻ + Cu(acac)(PMe3) → Cu(PMe3)⁻ (as loosely held pieces) + acac (X = acac, acetylacetonato)", "note": "Cu(PMe3)⁻ has 1 stretched or broken Cu–P bond (4.77 Å). Without the long bond, its pieces are Cu (Hirshfeld charge -0.82) and C3H9P (Hirshfeld charge -0.17). So this value isn't comparable with an intact ion's.", "ωB97M-V": 3.79, "PBE0-D3(BJ)": 3.72, "r²SCAN-D4": 4.02, "B2GP-PLYP-D3(BJ)": 4.13}], "agreement": {"margin": 0.05, "all methods": {"on_each_member's_sign": {"agree": 3, "disagree": 0}, "on_each_pair's_order": {"agree": 3, "disagree": 0}}, "PBE0-D3(BJ) against ωB97M-V": {"on_each_member's_sign": {"agree": 3, "disagree": 0}, "on_each_pair's_order": {"agree": 3, "disagree": 0}, "mean_difference": -0.07, "mean_absolute_difference_as_percent_of_the_mean_size": 1.8, "mean_absolute_difference_in_changes_between_members_as_percent_of_their_mean_size": 2.7}, "r²SCAN-D4 against ωB97M-V": {"on_each_member's_sign": {"agree": 3, "disagree": 0}, "on_each_pair's_order": {"agree": 3, "disagree": 0}, "mean_difference": 0.193, "mean_absolute_difference_as_percent_of_the_mean_size": 5.0, "mean_absolute_difference_in_changes_between_members_as_percent_of_their_mean_size": 5.4}, "B2GP-PLYP-D3(BJ) against ωB97M-V": {"on_each_member's_sign": {"agree": 3, "disagree": 0}, "on_each_pair's_order": {"agree": 3, "disagree": 0}, "mean_difference": 0.263, "mean_absolute_difference_as_percent_of_the_mean_size": 6.8, "mean_absolute_difference_in_changes_between_members_as_percent_of_their_mean_size": 13.6}}}]}